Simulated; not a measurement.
{"series": "on α-cristobalite SiO₂(101) with 4.9 single silanols per nm²: first TaL₅ binds at O–H and loses L as HL; then H₂O replaces the grafted group's L with OH, releasing HL (twice); and in this step H₂O replaces the grafted group's L with OH, releasing HL", "what_changes": "the ligand L", "about": "These values are gathered from the members' own records, and the series may have further members that aren't given here. A pair of members is compared in the methods that have both. The methods disagree on it if two put it in opposite orders, each by more than any stated margin, and it's otherwise too close to tell if one is within that margin. Signs are counted likewise. A percentage is null where the mean size is within the margin. Agreement between methods doesn't show that they're right.", "quantities": [{"quantity": "the barrier from the lowest earlier minimum on the surface to the saddle, in eV", "methods_and_checks": ["Plane-wave PAW DFT on slabs in VASP 6.6.1, with no zero-point terms. A learned potential proposed the structures, r²SCAN+rVV10 converged them, and any other method is a single point on those. This sort of step missed our check against measurements. Against 4 measured apparent activation energies, of silanes with silica's OH and of water with Al–CH₃, with zero-point terms added, r²SCAN+rVV10 was off by 0.27 eV on average (31% of their mean size), and too low in 2. On the same structures the error was 0.26 eV (30%) in HSE06-D3(BJ), 0.28 eV (33%) in rev-vdW-DF2, 0.48 eV (56%) in RPBE. Of 5 differences over 0.3 eV between those cases, r²SCAN+rVV10 had the right sign in 3, and was off by 0.45 eV (55%) on average. One reference was measured in supercritical CO₂, and one is our slope through two measured rates. No barrier of a metal precursor, or on a nitride, was checked. As a rough test of energies, one molecule's ligand exchanges in r²SCAN+rVV10 released this share of a whole cycle's measured heat, which includes the film's condensation: 72% for Al₂O₃. These checks, and any counts of repeated searches, are from calculations in our DFT code, another code. On our DFT code's structures for 81 cases, VASP's barriers and energies differed from that code's by a mean 0.016 eV in r²SCAN+rVV10 (1.4% of their mean size), by 0.009 eV or less in HSE06-D3(BJ) and RPBE (under 1%), and by 0.031 eV in rev-vdW-DF2 (3%). In the 38 quickest of 64 cases that were repeated whole, r²SCAN+rVV10's values differed by a median 0.013 eV (1%). But three of those searches ended with another path or site, and had values up to fourfold, or 1.5 eV, apart. RPBE has no dispersion term, so can put a state that dispersion binds, as it does a large adsorbed molecule, far too high. The methods' agreement is therefore also counted without it. A value “on a cluster” is a hybrid's on the slab, corrected to the named method on a cluster that is cut from it, and so isn't independent of that hybrid's."], "members": [{"member": "Cl", "note": "Its own record lists a doubt. Its saddle is very loose, or another motion's.", "r²SCAN+rVV10": 0.93, "HSE06-D3(BJ)": 0.85, "rev-vdW-DF2": 0.86, "RPBE": 0.47, "ωB97M-V on a cluster": 0.94}, {"member": "NMe₂", "r²SCAN+rVV10": 0.35, "HSE06-D3(BJ)": 0.44, "rev-vdW-DF2": 0.38, "RPBE": 0.46, "ωB97M-V on a cluster": 0.44}], "agreement": {"margin": 0.03, "all methods but RPBE and ωB97M-V on a cluster": {"on_each_member's_sign": {"agree": 2, "disagree": 0}, "on_each_pair's_order": {"agree": 1, "disagree": 0}}, "all methods": {"on_each_member's_sign": {"agree": 2, "disagree": 0}, "on_each_pair's_order": {"agree": 0, "disagree": 0, "too_close_to_tell": 1}}, "HSE06-D3(BJ) against r²SCAN+rVV10": {"on_each_member's_sign": {"agree": 2, "disagree": 0}, "on_each_pair's_order": {"agree": 1, "disagree": 0}, "mean_difference": 0.005, "mean_absolute_difference_as_percent_of_the_mean_size": 13.3, "mean_absolute_difference_in_changes_between_members_as_percent_of_their_mean_size": 29.3}, "rev-vdW-DF2 against r²SCAN+rVV10": {"on_each_member's_sign": {"agree": 2, "disagree": 0}, "on_each_pair's_order": {"agree": 1, "disagree": 0}, "mean_difference": -0.02, "mean_absolute_difference_as_percent_of_the_mean_size": 7.8, "mean_absolute_difference_in_changes_between_members_as_percent_of_their_mean_size": 17.2}, "RPBE against r²SCAN+rVV10": {"on_each_member's_sign": {"agree": 2, "disagree": 0}, "on_each_pair's_order": {"agree": 0, "disagree": 0, "too_close_to_tell": 1}, "mean_difference": -0.175, "mean_absolute_difference_as_percent_of_the_mean_size": 44.5, "mean_absolute_difference_in_changes_between_members_as_percent_of_their_mean_size": 98.3}, "ωB97M-V on a cluster against r²SCAN+rVV10": {"on_each_member's_sign": {"agree": 2, "disagree": 0}, "on_each_pair's_order": {"agree": 1, "disagree": 0}, "mean_difference": 0.05, "mean_absolute_difference_as_percent_of_the_mean_size": 7.8, "mean_absolute_difference_in_changes_between_members_as_percent_of_their_mean_size": 13.8}}}, {"quantity": "the largest rise on the whole way from the reactants to the products, any desorption included, in eV", "methods_and_checks": ["Plane-wave PAW DFT on slabs in VASP 6.6.1, with no zero-point terms. A learned potential proposed the structures, r²SCAN+rVV10 converged them, and any other method is a single point on those. This sort of step missed our check against measurements. Against 4 measured apparent activation energies, of silanes with silica's OH and of water with Al–CH₃, with zero-point terms added, r²SCAN+rVV10 was off by 0.27 eV on average (31% of their mean size), and too low in 2. On the same structures the error was 0.26 eV (30%) in HSE06-D3(BJ), 0.28 eV (33%) in rev-vdW-DF2, 0.48 eV (56%) in RPBE. Of 5 differences over 0.3 eV between those cases, r²SCAN+rVV10 had the right sign in 3, and was off by 0.45 eV (55%) on average. One reference was measured in supercritical CO₂, and one is our slope through two measured rates. No barrier of a metal precursor, or on a nitride, was checked. As a rough test of energies, one molecule's ligand exchanges in r²SCAN+rVV10 released this share of a whole cycle's measured heat, which includes the film's condensation: 72% for Al₂O₃. These checks, and any counts of repeated searches, are from calculations in our DFT code, another code. On our DFT code's structures for 81 cases, VASP's barriers and energies differed from that code's by a mean 0.016 eV in r²SCAN+rVV10 (1.4% of their mean size), by 0.009 eV or less in HSE06-D3(BJ) and RPBE (under 1%), and by 0.031 eV in rev-vdW-DF2 (3%). In the 38 quickest of 64 cases that were repeated whole, r²SCAN+rVV10's values differed by a median 0.013 eV (1%). But three of those searches ended with another path or site, and had values up to fourfold, or 1.5 eV, apart. RPBE has no dispersion term, so can put a state that dispersion binds, as it does a large adsorbed molecule, far too high. The methods' agreement is therefore also counted without it. A value “on a cluster” is a hybrid's on the slab, corrected to the named method on a cluster that is cut from it, and so isn't independent of that hybrid's."], "members": [{"member": "Cl", "note": "Its own record lists a doubt.", "r²SCAN+rVV10": 1.48, "HSE06-D3(BJ)": 1.37, "rev-vdW-DF2": 1.37, "RPBE": 0.64, "ωB97M-V on a cluster": 1.38}, {"member": "NMe₂", "r²SCAN+rVV10": 1.36, "HSE06-D3(BJ)": 1.31, "rev-vdW-DF2": 1.28, "RPBE": 0.6, "ωB97M-V on a cluster": 1.38}], "agreement": {"margin": 0.03, "all methods but RPBE and ωB97M-V on a cluster": {"on_each_member's_sign": {"agree": 2, "disagree": 0}, "on_each_pair's_order": {"agree": 1, "disagree": 0}}, "all methods": {"on_each_member's_sign": {"agree": 2, "disagree": 0}, "on_each_pair's_order": {"agree": 0, "disagree": 0, "too_close_to_tell": 1}}, "HSE06-D3(BJ) against r²SCAN+rVV10": {"on_each_member's_sign": {"agree": 2, "disagree": 0}, "on_each_pair's_order": {"agree": 1, "disagree": 0}, "mean_difference": -0.08, "mean_absolute_difference_as_percent_of_the_mean_size": 5.6, "mean_absolute_difference_in_changes_between_members_as_percent_of_their_mean_size": 50.0}, "rev-vdW-DF2 against r²SCAN+rVV10": {"on_each_member's_sign": {"agree": 2, "disagree": 0}, "on_each_pair's_order": {"agree": 1, "disagree": 0}, "mean_difference": -0.095, "mean_absolute_difference_as_percent_of_the_mean_size": 6.7, "mean_absolute_difference_in_changes_between_members_as_percent_of_their_mean_size": 25.0}, "RPBE against r²SCAN+rVV10": {"on_each_member's_sign": {"agree": 2, "disagree": 0}, "on_each_pair's_order": {"agree": 1, "disagree": 0}, "mean_difference": -0.8, "mean_absolute_difference_as_percent_of_the_mean_size": 56.3, "mean_absolute_difference_in_changes_between_members_as_percent_of_their_mean_size": 66.7}, "ωB97M-V on a cluster against r²SCAN+rVV10": {"on_each_member's_sign": {"agree": 2, "disagree": 0}, "on_each_pair's_order": {"agree": 0, "disagree": 0, "too_close_to_tell": 1}, "mean_difference": -0.04, "mean_absolute_difference_as_percent_of_the_mean_size": 4.2, "mean_absolute_difference_in_changes_between_members_as_percent_of_their_mean_size": 100.0}}}, {"quantity": "the saddle's energy from the gas, in eV", "methods_and_checks": ["Plane-wave PAW DFT on slabs in VASP 6.6.1, with no zero-point terms. A learned potential proposed the structures, r²SCAN+rVV10 converged them, and any other method is a single point on those. This sort of step missed our check against measurements. Against 4 measured apparent activation energies, of silanes with silica's OH and of water with Al–CH₃, with zero-point terms added, r²SCAN+rVV10 was off by 0.27 eV on average (31% of their mean size), and too low in 2. On the same structures the error was 0.26 eV (30%) in HSE06-D3(BJ), 0.28 eV (33%) in rev-vdW-DF2, 0.48 eV (56%) in RPBE. Of 5 differences over 0.3 eV between those cases, r²SCAN+rVV10 had the right sign in 3, and was off by 0.45 eV (55%) on average. One reference was measured in supercritical CO₂, and one is our slope through two measured rates. No barrier of a metal precursor, or on a nitride, was checked. As a rough test of energies, one molecule's ligand exchanges in r²SCAN+rVV10 released this share of a whole cycle's measured heat, which includes the film's condensation: 72% for Al₂O₃. These checks, and any counts of repeated searches, are from calculations in our DFT code, another code. On our DFT code's structures for 81 cases, VASP's barriers and energies differed from that code's by a mean 0.016 eV in r²SCAN+rVV10 (1.4% of their mean size), by 0.009 eV or less in HSE06-D3(BJ) and RPBE (under 1%), and by 0.031 eV in rev-vdW-DF2 (3%). In the 38 quickest of 64 cases that were repeated whole, r²SCAN+rVV10's values differed by a median 0.013 eV (1%). But three of those searches ended with another path or site, and had values up to fourfold, or 1.5 eV, apart. RPBE has no dispersion term, so can put a state that dispersion binds, as it does a large adsorbed molecule, far too high. The methods' agreement is therefore also counted without it. A value “on a cluster” is a hybrid's on the slab, corrected to the named method on a cluster that is cut from it, and so isn't independent of that hybrid's."], "members": [{"member": "Cl", "note": "Its own record lists a doubt. Its saddle is very loose, or another motion's.", "r²SCAN+rVV10": 0.06, "HSE06-D3(BJ)": 0.04, "rev-vdW-DF2": 0.07, "RPBE": 0.13, "ωB97M-V on a cluster": 0.12}, {"member": "NMe₂", "r²SCAN+rVV10": -0.46, "HSE06-D3(BJ)": -0.31, "rev-vdW-DF2": -0.36, "RPBE": 0.21, "ωB97M-V on a cluster": -0.29}], "agreement": {"margin": 0.03, "all methods but RPBE and ωB97M-V on a cluster": {"on_each_member's_sign": {"agree": 2, "disagree": 0}, "on_each_pair's_order": {"agree": 1, "disagree": 0}}, "all methods": {"on_each_member's_sign": {"agree": 1, "disagree": 1}, "on_each_pair's_order": {"agree": 0, "disagree": 1}}, "HSE06-D3(BJ) against r²SCAN+rVV10": {"on_each_member's_sign": {"agree": 2, "disagree": 0}, "on_each_pair's_order": {"agree": 1, "disagree": 0}, "mean_difference": 0.065, "mean_absolute_difference_as_percent_of_the_mean_size": 32.7, "mean_absolute_difference_in_changes_between_members_as_percent_of_their_mean_size": 32.7}, "rev-vdW-DF2 against r²SCAN+rVV10": {"on_each_member's_sign": {"agree": 2, "disagree": 0}, "on_each_pair's_order": {"agree": 1, "disagree": 0}, "mean_difference": 0.055, "mean_absolute_difference_as_percent_of_the_mean_size": 21.2, "mean_absolute_difference_in_changes_between_members_as_percent_of_their_mean_size": 17.3}, "RPBE against r²SCAN+rVV10": {"on_each_member's_sign": {"agree": 1, "disagree": 1}, "on_each_pair's_order": {"agree": 0, "disagree": 1}, "mean_difference": 0.37, "mean_absolute_difference_as_percent_of_the_mean_size": 142.3, "mean_absolute_difference_in_changes_between_members_as_percent_of_their_mean_size": 115.4}, "ωB97M-V on a cluster against r²SCAN+rVV10": {"on_each_member's_sign": {"agree": 2, "disagree": 0}, "on_each_pair's_order": {"agree": 1, "disagree": 0}, "mean_difference": 0.115, "mean_absolute_difference_as_percent_of_the_mean_size": 44.2, "mean_absolute_difference_in_changes_between_members_as_percent_of_their_mean_size": 21.2}}}, {"quantity": "the adsorption energy, in eV", "methods_and_checks": ["Plane-wave PAW DFT on slabs in VASP 6.6.1, with no zero-point terms. A learned potential proposed the structures, r²SCAN+rVV10 converged them, and any other method is a single point on those. This sort of step missed our check against measurements. Against 4 measured apparent activation energies, of silanes with silica's OH and of water with Al–CH₃, with zero-point terms added, r²SCAN+rVV10 was off by 0.27 eV on average (31% of their mean size), and too low in 2. On the same structures the error was 0.26 eV (30%) in HSE06-D3(BJ), 0.28 eV (33%) in rev-vdW-DF2, 0.48 eV (56%) in RPBE. Of 5 differences over 0.3 eV between those cases, r²SCAN+rVV10 had the right sign in 3, and was off by 0.45 eV (55%) on average. One reference was measured in supercritical CO₂, and one is our slope through two measured rates. No barrier of a metal precursor, or on a nitride, was checked. As a rough test of energies, one molecule's ligand exchanges in r²SCAN+rVV10 released this share of a whole cycle's measured heat, which includes the film's condensation: 72% for Al₂O₃. These checks, and any counts of repeated searches, are from calculations in our DFT code, another code. On our DFT code's structures for 81 cases, VASP's barriers and energies differed from that code's by a mean 0.016 eV in r²SCAN+rVV10 (1.4% of their mean size), by 0.009 eV or less in HSE06-D3(BJ) and RPBE (under 1%), and by 0.031 eV in rev-vdW-DF2 (3%). In the 38 quickest of 64 cases that were repeated whole, r²SCAN+rVV10's values differed by a median 0.013 eV (1%). But three of those searches ended with another path or site, and had values up to fourfold, or 1.5 eV, apart. RPBE has no dispersion term, so can put a state that dispersion binds, as it does a large adsorbed molecule, far too high. The methods' agreement is therefore also counted without it. A value “on a cluster” is a hybrid's on the slab, corrected to the named method on a cluster that is cut from it, and so isn't independent of that hybrid's."], "members": [{"member": "Cl", "note": "Its own record lists a doubt.", "r²SCAN+rVV10": -0.88, "HSE06-D3(BJ)": -0.81, "rev-vdW-DF2": -0.79, "RPBE": -0.34, "ωB97M-V on a cluster": -0.81}, {"member": "NMe₂", "r²SCAN+rVV10": -0.81, "HSE06-D3(BJ)": -0.74, "rev-vdW-DF2": -0.74, "RPBE": -0.25, "ωB97M-V on a cluster": -0.72}], "agreement": {"margin": 0.03, "all methods but RPBE and ωB97M-V on a cluster": {"on_each_member's_sign": {"agree": 2, "disagree": 0}, "on_each_pair's_order": {"agree": 1, "disagree": 0}}, "all methods": {"on_each_member's_sign": {"agree": 2, "disagree": 0}, "on_each_pair's_order": {"agree": 1, "disagree": 0}}, "HSE06-D3(BJ) against r²SCAN+rVV10": {"on_each_member's_sign": {"agree": 2, "disagree": 0}, "on_each_pair's_order": {"agree": 1, "disagree": 0}, "mean_difference": 0.07, "mean_absolute_difference_as_percent_of_the_mean_size": 8.3, "mean_absolute_difference_in_changes_between_members_as_percent_of_their_mean_size": 0.0}, "rev-vdW-DF2 against r²SCAN+rVV10": {"on_each_member's_sign": {"agree": 2, "disagree": 0}, "on_each_pair's_order": {"agree": 1, "disagree": 0}, "mean_difference": 0.08, "mean_absolute_difference_as_percent_of_the_mean_size": 9.5, "mean_absolute_difference_in_changes_between_members_as_percent_of_their_mean_size": 28.6}, "RPBE against r²SCAN+rVV10": {"on_each_member's_sign": {"agree": 2, "disagree": 0}, "on_each_pair's_order": {"agree": 1, "disagree": 0}, "mean_difference": 0.55, "mean_absolute_difference_as_percent_of_the_mean_size": 65.1, "mean_absolute_difference_in_changes_between_members_as_percent_of_their_mean_size": 28.6}, "ωB97M-V on a cluster against r²SCAN+rVV10": {"on_each_member's_sign": {"agree": 2, "disagree": 0}, "on_each_pair's_order": {"agree": 1, "disagree": 0}, "mean_difference": 0.08, "mean_absolute_difference_as_percent_of_the_mean_size": 9.5, "mean_absolute_difference_in_changes_between_members_as_percent_of_their_mean_size": 28.6}}}, {"quantity": "the reaction energy, in eV", "methods_and_checks": ["Plane-wave PAW DFT on slabs in VASP 6.6.1, with no zero-point terms. A learned potential proposed the structures, r²SCAN+rVV10 converged them, and any other method is a single point on those. This sort of step missed our check against measurements. Against 4 measured apparent activation energies, of silanes with silica's OH and of water with Al–CH₃, with zero-point terms added, r²SCAN+rVV10 was off by 0.27 eV on average (31% of their mean size), and too low in 2. On the same structures the error was 0.26 eV (30%) in HSE06-D3(BJ), 0.28 eV (33%) in rev-vdW-DF2, 0.48 eV (56%) in RPBE. Of 5 differences over 0.3 eV between those cases, r²SCAN+rVV10 had the right sign in 3, and was off by 0.45 eV (55%) on average. One reference was measured in supercritical CO₂, and one is our slope through two measured rates. No barrier of a metal precursor, or on a nitride, was checked. As a rough test of energies, one molecule's ligand exchanges in r²SCAN+rVV10 released this share of a whole cycle's measured heat, which includes the film's condensation: 72% for Al₂O₃. These checks, and any counts of repeated searches, are from calculations in our DFT code, another code. On our DFT code's structures for 81 cases, VASP's barriers and energies differed from that code's by a mean 0.016 eV in r²SCAN+rVV10 (1.4% of their mean size), by 0.009 eV or less in HSE06-D3(BJ) and RPBE (under 1%), and by 0.031 eV in rev-vdW-DF2 (3%). In the 38 quickest of 64 cases that were repeated whole, r²SCAN+rVV10's values differed by a median 0.013 eV (1%). But three of those searches ended with another path or site, and had values up to fourfold, or 1.5 eV, apart. RPBE has no dispersion term, so can put a state that dispersion binds, as it does a large adsorbed molecule, far too high. The methods' agreement is therefore also counted without it. A value “on a cluster” is a hybrid's on the slab, corrected to the named method on a cluster that is cut from it, and so isn't independent of that hybrid's."], "members": [{"member": "Cl", "note": "Its own record lists a doubt.", "r²SCAN+rVV10": 0.12, "HSE06-D3(BJ)": 0.17, "rev-vdW-DF2": 0.12, "RPBE": 0.12}, {"member": "NMe₂", "r²SCAN+rVV10": -0.41, "HSE06-D3(BJ)": -0.38, "rev-vdW-DF2": -0.38, "RPBE": -0.74}], "agreement": {"margin": 0.03, "all methods but RPBE": {"on_each_member's_sign": {"agree": 2, "disagree": 0}, "on_each_pair's_order": {"agree": 1, "disagree": 0}}, "all methods": {"on_each_member's_sign": {"agree": 2, "disagree": 0}, "on_each_pair's_order": {"agree": 1, "disagree": 0}}, "HSE06-D3(BJ) against r²SCAN+rVV10": {"on_each_member's_sign": {"agree": 2, "disagree": 0}, "on_each_pair's_order": {"agree": 1, "disagree": 0}, "mean_difference": 0.04, "mean_absolute_difference_as_percent_of_the_mean_size": 15.1, "mean_absolute_difference_in_changes_between_members_as_percent_of_their_mean_size": 3.8}, "rev-vdW-DF2 against r²SCAN+rVV10": {"on_each_member's_sign": {"agree": 2, "disagree": 0}, "on_each_pair's_order": {"agree": 1, "disagree": 0}, "mean_difference": 0.015, "mean_absolute_difference_as_percent_of_the_mean_size": 5.7, "mean_absolute_difference_in_changes_between_members_as_percent_of_their_mean_size": 5.7}, "RPBE against r²SCAN+rVV10": {"on_each_member's_sign": {"agree": 2, "disagree": 0}, "on_each_pair's_order": {"agree": 1, "disagree": 0}, "mean_difference": -0.165, "mean_absolute_difference_as_percent_of_the_mean_size": 62.3, "mean_absolute_difference_in_changes_between_members_as_percent_of_their_mean_size": 62.3}}}]}